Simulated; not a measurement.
{"formula": "PbIn2NpCl8", "space_group": "P2/m", "property": "band gap", "method": {"name": "HSE06, without phonons or spin–orbit coupling", "program": "dft", "known_error": "We have no test on such magnets, and in our tests on four magnetic dioxides of actinides HSE06 missed the measured gap by 0.3 eV on average."}, "notes": ["The least direct gap is taken within one spin.", "Spin–orbit coupling, which is left out, splits a partly filled f shell, and may change this gap markedly.", "Coordinates of k are in the reciprocal axes of the conventional cell.", "The remaining notes are on the crystal's structure and ground state.", "A partly filled 5f shell has several states in r²SCAN, and a calculation can end in one that is up to 0.1 eV per atom above the lowest, with another gap and another ranking of the magnetic orders.", "The ground state's moments on neptunium are the spins alone, without the orbital moments that spin–orbit coupling brings. The real moments on neptunium, and their order, may be quite different, or they may vanish.", "r²SCAN puts the filled 5f levels of neptunium too high and the empty ones too low, so the real gap may be much wider than r²SCAN's, as it was by 1.5 to 2 eV in our tests of three dioxides.", "r²SCAN+rVV10 can choose the wrong magnetic order, or give one to a crystal that really has none."], "caution": "The crystal's structure or ground state is in some doubt; see the notes after the results.", "values": {"band_gap_eV": 1.69, "gap_type": "indirect, but nearly direct", "valence_top_at": "zone-boundary point k = (0.5, 0.5, −0.5)", "conduction_bottom_at": "zone-boundary point k = (0.5, 0, −0.5)", "least_direct_gap_eV": 1.71, "least_direct_gap_at": "zone-boundary point k = (0.5, 0.5, −0.5)", "band_gap_with_spin_orbit_eV": null}, "structure": {"cell": {"a": 7.516, "b": 8.726, "c": 5.836, "beta": 102.18}, "sites": [["Pb", "1a", 0, 0, 0], ["In", "2l", 0.5, 0.2441, 0.5], ["Np", "1b", 0, 0.5, 0], ["Cl", "2m", 0.2305, 0, 0.455], ["Cl", "2n", 0.1948, 0.5, 0.4167], ["Cl", "4o", 0.2196, 0.2736, 0.9293]], "relaxed_in": "r²SCAN+rVV10", "starting_structure": "a calculated one from the Alexandria database"}, "ground_state": {"method": "r²SCAN+rVV10", "program": "dft", "energy_above_hull_meV_per_atom": 145, "band_gap_eV": 0.83, "band_gap_with_spin_orbit_eV": 0.8, "magnetic_order": "ferromagnetic", "kind_of_order_is_decided_in_this_method": false}, "notes_on_the_results": {"notes": ["Both edges belong to the majority spin.", "HSE06 with spin–orbit coupling isn't set up here for magnets. The change that the coupling makes in r²SCAN+rVV10 would leave a gap of 1.66 eV, but what it does to this partly filled shell there needn't hold in HSE06.", "The remaining notes are on the crystal's structure and ground state.", "The crystal's relaxation moved far from the starting structure.", "The magnetic order is undecided, since the lowest states are too close to rank with confidence.", "The magnetic order is in doubt, since the runs that ranked the orders may have filled the orbitals differently."]}, "run_times": {"this_property": ["HSE06 single point with band energies, 2 runs (12 atoms, 20 k-points, bands at 8 k-points, spin-polarised): 6.5 to 7.2 min each on 16 vCPUs (Intel Xeon).", "PBEsol+U single point, 2 runs (12 atoms, 8 k-points, spin-polarised): 19 to 40 s each on 4 vCPUs (Intel Xeon).", "PBEsol+U search for the lowest filling of the orbitals (12 atoms, 8 k-points, spin-polarised, light settings): 3.0 min on 4 vCPUs (Intel Xeon).", "Together these used 3.9 vCPU-hours."]}}